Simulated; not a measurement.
{"formula": "Gd2RuPt", "space_group": "P4/mmm", "property": "Mössbauer parameters", "of": {"nucleus": "99Ru"}, "method": {"name": "r²SCAN", "program": "dft", "known_error": "In our tests its isomer shifts missed 11 measured ones by 0.06 mm/s on average, of a range of 1.9."}, "notes": ["The parameters are for atoms at rest. Velocities are for the γ ray of 89.4 keV. The coupling is eQVzz, for the excited level's tabulated quadrupole moment Q of +231 mb (Stone, IAEA, INDC(NDS)-0833, 2021).", "The hyperfine field rests on the calculated magnetic order, leaves out its orbital and dipolar parts, which can be as large, and isn't given as a value. In our tests on two oxides, with parallel spins, it was 0.9 and 2.9 times the measured one.", "The isomer shift is against Ru metal, from the density at the nucleus by a straight line that is fitted to the measured shifts of 11 sites. Four of those are complex ions, which we calculated in salts of our own choice. We haven't compared this nucleus's calculated couplings with measured ones.", "Spin–orbit coupling is left out, which can move the gradients at and beside Gd and Pt. In our tests it moved some heavy elements' by next to nothing, and Bi's in Bi₂Se₃ by over half.", "The gradients are those of the magnetic state, whose order, uneven filling of the orbitals or slight distortion can give a site a gradient or an asymmetry that the structure's symmetry forbids.", "The remaining notes are on the crystal's structure and ground state.", "r²SCAN can give a metal moments that are too large, or that the real one lacks, and can choose the wrong order."], "caution": "The crystal's structure or ground state is in some doubt; see the notes after the results.", "structure": {"cell": {"a": 3.477, "c": 6.889}, "sites": [["Gd", "2g", 0, 0, 0.244], ["Ru", "1c", 0.5, 0.5, 0], ["Pt", "1d", 0.5, 0.5, 0.5]], "relaxed_in": "r²SCAN", "starting_structure": "a calculated one from the Open Quantum Materials Database"}, "values": {"sites": {"Ru": {"isomer_shift_mm_per_s": -0.15, "quadrupole_coupling_mm_per_s": 0.24, "Vzz_1e21_V_per_m2": 3.15, "asymmetry": 0, "Vzz_axis": "along c", "contact_hyperfine_field_T": null}}}, "ground_state": {"method": "r²SCAN", "program": "dft", "energy_above_hull_meV_per_atom": 9, "magnetic_order": "ferrimagnetic"}, "notes_on_the_results": {"notes": ["At Ru the calculation gives a contact hyperfine field of −9.7 T, counted as positive along the crystal's net spin moment.", "By Löwdin's projections, Ru's d orbitals hold 7.48 electrons, and dxy + dx²−y² − (dxz + dyz)/2 − dz² is −0.06, with z along the axis of Vzz. These counts move charge from anions to cations, so they compare only between sites with like neighbours, and to about 0.03 electron. A positive imbalance makes Vzz more positive, but uneven p orbitals, which aren't counted, often outweigh it.", "The remaining notes are on the crystal's structure and ground state.", "Learned potentials relaxed some other structures of this formula and put them higher, and DFT didn't calculate them, so one may still be lower."]}, "run_times": {"this_property": ["r²SCAN single point with electric field gradients, 2 runs (4 atoms, spin-polarised): 53 s (4,624 k-points) and 2.2 min (11,638 k-points) on 16 vCPUs (Intel Xeon).", "r²SCAN single point (4 atoms, 2,560 k-points, spin-polarised): 2.9 min on 4 vCPUs (Intel Xeon).", "Together these used 61 vCPU-minutes."]}}